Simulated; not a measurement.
{"formula": "Li3CeAs2", "space_group": "P-3m1", "property": "altermagnetism and spin splitting", "method": {"name": "r²SCAN", "program": "dft", "known_error": "Its classing of a given order agreed with a second analysis for all 137 antiferromagnets in our tests, so it is as sure as the calculated order and structure."}, "notes": ["These values belong to the calculated collinear order, which may well not be the real one, and another order would have others.", "The remaining notes are on the crystal's structure and ground state.", "r²SCAN leaves the 4f electron of trivalent Ce at the Fermi level, which can make an insulator a metal. A partly filled 4f shell has several states in r²SCAN, and a calculation can end in one that is up to 0.1 eV per atom above the lowest.", "In our tests on intermetallic compounds and pnictides of trivalent Ce, HSE06 narrowed the gap in over a third, and widened it in most others. So the gap in r²SCAN can be too wide as well as too narrow.", "r²SCAN can choose the wrong magnetic order, or give one to a crystal that really has none."], "caution": "The crystal's structure or ground state is in some doubt; see the notes after the results.", "structure": {"cell": {"a": 4.321, "c": 6.994}, "sites": [["Li", "1a", 0, 0, 0], ["Li", "2d", "1/3", "2/3", 0.1408], ["Ce", "1b", 0, 0, 0.5], ["As", "2d", "1/3", "2/3", 0.7583]], "relaxed_in": "r²SCAN", "starting_structure": "a calculated one from the Open Quantum Materials Database"}, "values": {"is_altermagnet": false, "largest_spin_moment_within_a_sphere_μB": 1.02}, "ground_state": {"method": "r²SCAN", "program": "dft", "energy_above_hull_meV_per_atom": 0, "magnetic_order": "antiferromagnetic", "kind_of_order_is_decided_in_this_method": false}, "notes_on_the_results": {"notes": ["In the calculated order, spins are opposed in 2/3 of the Ce–Ce pairs at 4.32 Å. The real crystal's pattern can be another.", "It isn't an altermagnet, since a translation takes one spin's atoms to the other's, which makes the two spins' bands the same at every k-point. None of the orders that were searched is one.", "The remaining notes are on the crystal's structure and ground state.", "The magnetic order is undecided, since the lowest states are too close to rank with confidence.", "The gap depends on the order: in r²SCAN and on the same k-points, another state, with a net moment of 1.0 μB per formula unit, has a gap that is 0.11 eV narrower."]}}